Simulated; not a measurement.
{"step": "MoH(Cp)* → Mo(Cp)* + H*", "abbreviations": {"Cp": "cyclopentadienyl, C5H5"}, "face": "hexagonal MoSi₂(10-11)", "about": "Part of a network of reactions for the thermal atomic layer deposition of MoSi2 on itself. The slab was cut from the crystal at rev-vdW-DF2's lattice (a = 4.612, c = 6.600 Å), and is 6.8 Å thick, with its lowest 45% of atoms held and Si outermost. In rev-vdW-DF2 it had the lowest surface energy, by only 0.7%, of 24 endings of 6 low-index faces that aren't polar, each in its smallest cell, at chemical potentials midway between those of the film's equilibria with its two neighbouring solids. In rev-vdW-DF2's tests of this slab with Cl, CO and an adatom, a finer k-mesh than the energies' moved an energy of adsorption by up to 0.02 eV (1.5%), a wider cell (where the site was the same) by 0.02 eV (1.3%), and more held layers by 0.03 eV (2.0%), where the percentages are of those energies' mean size. The solid MoSi2 of a cycle's reactions is the usual form, against which this one's static energy is +0.028 eV an atom in rev-vdW-DF2. The film is taken to be this form of the crystal, though it may grow in another, or be amorphous.", "method": "Plane-wave PAW DFT in our DFT code. rev-vdW-DF2 made the structures and vibrations, from starts that learned potentials proposed, and r²SCAN+rVV10, optB88-vdW and RPBE are single points on those structures. optB88-vdW is close kin to rev-vdW-DF2, so their agreement shows little, and RPBE has no dispersion, so it binds large fragments too weakly. A star marks what is adsorbed. Each fragment is alone in its cell on a clean face, where a film that grows is crowded and rough. Energies are electronic, with no zero-point energy unless they say so. The slab is Mo18Si42, with its lowest 27 atoms held, in a cell of 1.07 nm² by 22.5 Å, with a dipole correction. Its k-mesh is 2×2 shifted for structures and 3×3 for energies, which are extrapolated from a Gaussian smearing of 0.2 eV. Each energy had a search for lower electronic states. rev-vdW-DF2's also tested for a magnet, and the other methods have spin only where it found one. Wavenumbers are with the slab held still, so by the reduced mass the stretch of a bond to one of its atoms is too low, by up to about half where that atom is much the lighter. Reactants and products are each at their lowest found, and apart, from runs that aren't among those timed here. Atoms count as bonded within 1.22 times the sum of their covalent radii plus 0.1 Å, and hollows of different stacking aren't told apart.", "search": "The learned potential PET-MAD began 18 scans and 40 guesses with the bonds half made, and refined the lowest, which it also tried at 24 other places. Another learned potential climbed from 32 copies of the lowest tops. DFT tried 2 of the lowest paths, and a lower one may exist. Moves between sites and conformers are taken to be faster than the step. One calculator jumped between all these structures, which is the likely cause of any warning on its trajectory's energy.", "known_errors": ["Against 15 barriers of small molecules on Ru, Rh, Ir and NiAl, derived from measurements (three are those of functionals that match molecular beams, one of them RPBE), the mean absolute error was 0.41 eV (46% of the mean size) in rev-vdW-DF2, 0.50 (55%) in r²SCAN+rVV10, 0.35 (39%) in optB88-vdW and 0.16 (18%) in RPBE. On average rev-vdW-DF2 put the 7 from the gas 0.56 eV (77%) too low, the 5 splittings on the surface 0.29 eV (31%) too low and the 3 recombinations 0.28 eV (22%) too high. In rev-vdW-DF2, 29 differences between them of over 0.2 eV (0.87 on average) were 58% off, and 86% had the right sign. So rev-vdW-DF2 missed our pass mark (0.2 eV and 25%, with differences under 50% off and 85% right in sign). RPBE met it. Trends between faces are barely tested. No measured case had a halogen, a precursor or a large ligand, or was on Mo or a silicide.", "In all 26 whole reactions that were checked against tabulated enthalpies (of metal halides, carbonyls and RuO₄), all four methods put the way from the gaseous precursor to the film too far uphill, by a mean 1.6 to 1.9 eV a molecule (47% to 57% of the mean size). Their spread doesn't show this error, and how it's shared among the steps is unknown.", "A random 162 steps were searched again on PET-MAD alone, about three times as hard and from another seed. In rev-vdW-DF2 its top was over 0.1 eV lower (about 14% of a typical barrier) in 24, and that much higher in 11. Only 10 of the lower ones were converged saddles that lead to the products, and those were at most 0.5 eV lower.", "As a test of the program alone, VASP made r²SCAN+rVV10 single points on the same structures for 1099 steps of smaller fragments without spin. Its barriers differed from our DFT code's by a mean 0.004 eV (0.6% of their mean size), and by at most 0.03."], "outcome": "The top is a saddle that was converged on DFT's forces, with a negative curvature along its mode. DFT relaxations from its two sides gave the structures before and after it. Those could stop at 0.05 eV/Å, so either may be a shelf and no true minimum.", "top_above_the_reactants_eV": {"r²SCAN+rVV10": 0.75, "optB88-vdW": 0.74, "RPBE": 0.69}, "reaction_energy_eV": {"rev-vdW-DF2": 0.0, "r²SCAN+rVV10": -0.06, "optB88-vdW": -0.04, "RPBE": -0.03, "range": "0.06 eV, of values near zero (0.06 eV without RPBE)", "signs": "too near zero to tell"}, "rates": {"about": "By transition-state theory, at kT/h over the highest in free energy of the top and the two sides, with no tunnelling, diffusion or count of equivalent paths. Where two fragments meet, a constant is per site, and is to be multiplied by both coverages. The adsorbate's atoms vibrate harmonically on a rigid slab, with imaginary modes and those under 50 cm⁻¹ raised to that, which understates the entropy of what is loosely bound.", "°C": [200, 300, 400], "forward": {"rev-vdW-DF2_zero_point_change_to_the_top_eV": -0.08, "rev-vdW-DF2_prefactor_over_the_top_at_300_°C_per_s": "1.4e+13", "log10_rate_constant_per_s": {"rev-vdW-DF2": [6.4, 7.6, 8.5], "r²SCAN+rVV10": [5.9, 7.3, 8.2], "optB88-vdW": [6.1, 7.3, 8.3], "RPBE": [6.6, 7.8, 8.6], "range": [0.7, 0.5, 0.4], "range_without_RPBE": [0.5, 0.3, 0.3]}}, "backward": {"rev-vdW-DF2_zero_point_change_to_the_top_eV": -0.06, "rev-vdW-DF2_prefactor_over_the_top_at_300_°C_per_s": "8.8e+12", "log10_rate_constant_per_s": {"rev-vdW-DF2": [6.0, 7.3, 8.2], "r²SCAN+rVV10": [4.9, 6.3, 7.4], "optB88-vdW": [5.2, 6.6, 7.6], "RPBE": [5.9, 7.2, 8.1], "range": [1.1, 1.0, 0.8], "range_without_RPBE": [1.1, 1.0, 0.8]}}}, "in_rev-vdW-DF2": {"apart": {"MoH(Cp)*": "Mo to 1 Mo and 4 Si", "Mo(Cp)*": "Mo to 1 Mo and 4 Si", "H*": "H to 1 Mo and 1 Si"}, "along_the_path": {"before": {"eV_against_the_top_on_the_structures_mesh": -0.58, "parting_Mo1–H12_Å": 1.7, "bonded": "Mo to 1 Mo and 4 Si"}, "top": {"eV_against_the_top_on_the_structures_mesh": 0.0, "parting_Mo1–H12_Å": 2.33, "bonded": "Mo to 1 Mo and 4 Si; H to 1 Si"}, "after": {"eV_against_the_top_on_the_structures_mesh": -0.31, "parting_Mo1–H12_Å": 3.11, "bonded": "Mo to 1 Mo and 4 Si; H to 1 Mo and 1 Si"}}, "at_the_top": {"bonds_to_the_slab_Å": {"Mo1–Si(s)": [2.5, 2.52, 2.53, 2.55], "Mo1–Mo(s)": [3.1], "H12–Si(s)": [1.7]}, "own_bonds_Å": {"Mo1–C2": 2.35, "Mo1–C4": 2.33, "C2–C4": 1.43, "Mo1–C6": 2.32, "C4–C6": 1.43, "Mo1–C8": 2.33, "C6–C8": 1.43, "Mo1–C10": 2.35, "C2–C10": 1.42, "C8–C10": 1.43}, "bader_charge_e": -0.07, "bader_charges_e": {"Mo1": 0.65, "C2": -0.12, "C4": -0.14, "C6": -0.13, "C8": -0.13, "C10": -0.12}, "work_function_eV": {"clean": 5.07, "with_it": 4.29}, "d_band_centre_of_the_bonded_atoms_when_clean_eV": -0.28, "largest_move_of_a_slab_atom_Å": 0.2, "wavenumbers_cm-1": "934i 18i 66 76 126 156 190 330 335 351 580 582 734 785 798 805 814 817 871 886 984 996 1040 1044 1102 1238 1240 1341 1346 1400 1410 3118 3132 3137 3145 3156", "structure_Å": "Mo1 0.00 0.00 1.01; C2 0.09 1.63 2.70; H3 0.54 2.61 2.54; C4 0.78 0.45 3.15; H5 1.83 0.38 3.39; C6 -0.18 -0.60 3.24; H7 0.03 -1.63 3.54; C8 -1.45 -0.09 2.83; H9 -2.38 -0.64 2.79; C10 -1.27 1.29 2.50; H11 -2.05 1.98 2.17; H12 1.67 -1.46 0.28; Mo(s) 0.09 1.46 -1.72; Si(s) 0.95 -0.91 -1.15; Si(s) -2.02 0.21 -0.46; Si(s) 1.98 1.29 0.04; Si(s) -0.96 -2.11 0.01"}}, "run_times": ["a search for a fragment's poses with the learned potential PET-MAD (72 atoms): 591 s on 16 vCPUs (Intel Xeon).", "a search for a step's saddles with the learned potential PET-MAD (72 atoms): 367 s on 16 vCPUs (Intel Xeon).", "rev-vdW-DF2 search for a saddle and its ends in our DFT code, with the learned potential PET-MAD choosing the steps (72 atoms): 3,471 s on 16 vCPUs (Intel Xeon).", "rev-vdW-DF2 relaxation of a slab in our DFT code (60 atoms): 35 s on 16 vCPUs (Intel Xeon).", "rev-vdW-DF2 single point on a slab in our DFT code, with a search for lower electronic states, 3 runs (60 to 72 atoms): 17 to 203 s each on 16 vCPUs (AMD EPYC, Intel Xeon).", "r²SCAN+rVV10 single point on a slab in our DFT code, with a search for lower electronic states, 2 runs (60 to 72 atoms): 61 to 97 s each on 16 vCPUs (AMD EPYC).", "optB88-vdW single point on a slab in our DFT code, with a search for lower electronic states, 2 runs (60 to 72 atoms): 42 to 101 s each on 16 vCPUs (Intel Xeon).", "RPBE single point on a slab in our DFT code, with a search for lower electronic states, 2 runs (60 to 72 atoms): 33 to 34 s each on 16 vCPUs (Intel Xeon).", "searches for saddles and their ends with a learned potential, and not DFT (72 atoms): 43 s on one shared H100.", "rev-vdW-DF2 force constants of an adsorbate by finite differences in our DFT code, 2 runs (72 atoms): 835 to 1,148 s each on 16 vCPUs (Intel Xeon)."]}